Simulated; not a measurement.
{"formula": "Ca4CeN4", "space_group": "C2/m", "property": "band gap", "method": {"name": "HSE06, without phonons or spin–orbit coupling, but for the values that name the coupling", "program": "dft", "known_error": "In our three tests on gaps that end in an empty f level, HSE06 without spin–orbit coupling lay 0 to 1.1 eV above the measured optical gap."}, "notes": ["Coordinates of k are in the reciprocal axes of the conventional cell."], "structure": {"cell": {"a": 11.791, "b": 3.59, "c": 8.854, "beta": 121.24}, "sites": [["Ca", "4i", 0.2046, 0, 0.8184], ["Ca", "4i", 0.3752, 0, 0.6203], ["Ce", "2a", 0, 0, 0], ["N", "4i", 0.2117, 0, 0.2953], ["N", "4i", 0.417, 0, 0.1]], "relaxed_in": "r²SCAN", "starting_structure": "a calculated one from the Alexandria database"}, "values": {"band_gap_eV": 1.13, "gap_type": "indirect", "valence_top_at": "zone-boundary point k = (1, 0, 0)", "conduction_bottom_at": "Γ", "least_direct_gap_eV": 1.28, "least_direct_gap_at": "Γ", "band_gap_with_spin_orbit_eV": 1.12}, "ground_state": {"method": "r²SCAN", "program": "dft", "energy_above_hull_meV_per_atom": 40, "band_gap_eV": 0.63, "magnetic_order": "none"}, "notes_on_the_results": {"notes": ["The gap with spin–orbit coupling is HSE06's, less the 0.01 eV that the coupling takes from the gap in r²SCAN on this structure."]}, "run_times": {"this_property": ["HSE06 single point with band energies (9 atoms, 108 k-points, bands at 5 k-points): 95 s on 16 vCPUs (Intel Xeon).", "r²SCAN+SOC single point with band energies (9 atoms, 108 k-points, with a search for the band edges over many further k-points): 14 s on 16 vCPUs (Intel Xeon).", "Together these used 29 vCPU-minutes.", "Of these, the runs added for a study of the band edges with spin–orbit coupling (methods run: r²SCAN+SOC) used 3.7 vCPU-minutes.", "A calculation may also rest on runs that weren't added for it."]}}